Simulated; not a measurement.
{"formula": "TaO2", "space_group": "P4_2/mnm", "property": "vacancy", "of": {"defect": "O vacancy", "charge": 0}, "method": {"name": "r²SCAN supercell, relaxed in a fixed cell", "program": "dft", "known_error": "In 25 pure metals the vacancy's energy was 0.3 eV from the measured one on average and up to 1.1 eV off, and O's in twelve oxides 0.8 eV and up to 1.9; no alloy or metallic compound was checked, and of magnetic compounds only two oxides, whose O vacancies were 0.3 and 0.9 eV too high."}, "notes": ["The values leave out spin–orbit coupling.", "The remaining notes are on the crystal's structure and ground state.", "A real form can lie above another if it is made at high pressure or temperature. DFT can also misrank two forms, as r²SCAN puts rutile above anatase, and hcp Co above bcc."], "structure": {"cell": {"a": 4.964, "c": 2.852}, "sites": [["Ta", "2a", 0, 0, 0], ["O", "4f", 0.285, 0.285, 0]], "relaxed_in": "r²SCAN", "starting_structure": "a calculated one from the Materials Project"}, "values": {"formation_energy_with_its_atom_put_in_its_element_eV": null, "element_as": null, "change_of_net_moment_muB": null}, "ground_state": {"method": "r²SCAN", "program": "dft", "energy_above_hull_meV_per_atom": 84, "magnetic_order": "none"}, "notes_on_the_results": {"notes": ["Its energy isn't settled. The crystal itself has a lower form, into which the defect lets it relax. With the atom put back, the supercell of 72 atoms relaxes to 5 meV per atom under the crystal, or 0.38 eV in all. There Ta has moved furthest, by 0.12 Å, and to within 0.1 Å the space group is Fmmm. In a metal, so small a gain may come from the sampling of k-points. In a supercell of 72 atoms that repeats every 9.9 Å, the calculation gave 5.73 eV for the vacancy, against O₂ molecules. The vacancy is set against the supercell relaxed without it, which lies 0.38 eV under the undistorted crystal. The cell's net moment changed by 0.47 μB. A lone vacancy's energy in this crystal may be very different, so nothing here counts as a value. A learned potential (PET-OMat) finds the crystal itself ready to distort, as DFT does, so DFT started from the undistorted crystal. Other minima weren't looked for, and one may be lower.", "The remaining notes are on the crystal's structure and ground state.", "Another structure of this formula, in space group I4_1/a, lies 45 meV per atom below the crystal."]}, "run_times": {"this_property": ["The learned potential PET-OMat, relaxations of a supercell with a vacancy (71 atoms, 1 defect position): 35 s on 16 vCPUs (Intel Xeon).", "r²SCAN relaxation in a fixed cell, 3 runs (16 k-points): from 57 s (72 atoms, 9 steps) to 2.8 min (71 atoms, spin-polarised, 8 steps) on 16 vCPUs (AMD EPYC), summing to 5.2 min.", "r²SCAN single point, 4 runs: from 1.7 min (71 atoms, 16 k-points, spin-polarised) to 7.7 min (71 atoms, 200 k-points, spin-polarised) on 16 vCPUs (AMD EPYC), summing to 14 min.", "r²SCAN single point, 2 runs (6 atoms): 4 s (192 k-points) and 10 s (2,400 k-points) on 4 vCPUs (AMD EPYC).", "Together these used 5.3 vCPU-hours.", "Its runs, timed or not, include those on the perfect crystal, but not any shared ones behind its element's energy."]}}